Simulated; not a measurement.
{"formula": "KZn(HPO4)(H2PO4)·H2O", "space_group": "P-1", "property": "elastic stiffness", "method": {"name": "r²SCAN, from the stresses under strains of about 1% with the atoms relaxed, at 0 K", "program": "dft", "known_error": "In our tests of r²SCAN on semiconductors and insulators without moments, the bulk modulus was typically 6% from the measured one (167 crystals), and the shear modulus 4%, mostly too high (57)."}, "notes": ["The constants are the independent ones, in Voigt's notation, with x along a and y in the plane of a and b.", "The first three moduli are a polycrystal's, as Hill's means of Reuss's and Voigt's bounds, and they give the sound speeds and the Debye temperature. The hydrostatic bulk modulus is a single crystal's, in the limit of zero pressure. The minimum conductivity is Cahill's estimate of what vibrations alone would carry in the same solid fully disordered, at high temperature, and isn't the crystal's.", "An elastically stable crystal can still have unstable vibrations.", "The remaining notes are on the crystal's structure and ground state.", "The gap in r²SCAN is typically 20 to 30% too narrow, by our tests."], "caution": "Some of these results are doubtful; see the notes after them.", "values": {"bulk_modulus_GPa": 28.9, "shear_modulus_GPa": 12.5, "young_modulus_GPa": 32.7, "poisson_ratio": 0.31, "elastically_stable": true, "elastic_constants_GPa": {"C11": 50.6, "C12": 21.0, "C13": 26.8, "C22": 47.8, "C23": 23.3, "C33": 37.4, "C44": 13.0, "C55": 21.0, "C66": 17.5, "C14": -2.3, "C15": 2.7, "C16": -4.2, "C24": -0.4, "C25": -1.4, "C26": -2.3, "C34": -6.8, "C35": 2.0, "C36": -7.6, "C45": -5.3, "C46": -1.3, "C56": -3.8}, "density_g_per_cm3": 2.59, "hydrostatic_bulk_modulus_GPa": 26.9, "bulk_modulus_bounds_GPa": [26.9, 30.9], "shear_modulus_bounds_GPa": [10.3, 14.6], "universal_anisotropy_index": 2.2, "bulk_over_shear_modulus": 2.32, "young_moduli_along_x_y_z_GPa": [29.8, 31.0, 14.5], "linear_compressibilities_along_x_y_z_per_TPa": [5.79, 7.9, 23.5], "longitudinal_sound_speed_km_per_s": 4.19, "transverse_sound_speed_km_per_s": 2.19, "mean_sound_speed_km_per_s": 2.45, "debye_temperature_K": 326, "minimum_lattice_thermal_conductivity_W_per_m_K": 0.95}, "structure": {"cell": {"a": 7.576, "b": 7.809, "c": 7.928, "alpha": 64.64, "beta": 84.81, "gamma": 72.64}, "sites": [["K", "2i", 0.1374, 0.2776, 0.2202], ["Zn", "2i", 0.2595, 0.7321, 0.03], ["H", "2i", 0.1429, 0.7861, 0.4314], ["H", "2i", 0.2034, 0.4209, 0.5703], ["H", "2i", 0.4436, 0.8323, 0.2748], ["H", "2i", 0.4729, 0.7977, 0.542], ["H", "2i", 0.4576, 0.0203, 0.7318], ["P", "2i", 0.0804, 0.1792, 0.7405], ["P", "2i", 0.3799, 0.5488, 0.7452], ["O", "2i", 0.0298, 0.6993, 0.1578], ["O", "2i", 0.0479, 0.9007, 0.3351], ["O", "2i", 0.1615, 0.3122, 0.5608], ["O", "2i", 0.2359, 0.0036, 0.86], ["O", "2i", 0.2594, 0.5655, 0.9068], ["O", "2i", 0.2623, 0.585, 0.5807], ["O", "2i", 0.436, 0.932, 0.3218], ["O", "2i", 0.4747, 0.6546, 0.1865], ["O", "2i", 0.4843, 0.7133, 0.6812]], "relaxed_in": "r²SCAN", "starting_structure": "a measured one from the Crystallography Open Database"}, "ground_state": {"method": "r²SCAN", "program": "dft", "energy_above_hull_meV_per_atom": 0, "magnetic_order": "none"}, "notes_on_the_results": {"notes": ["The crystal is so anisotropic that its polycrystal's shear modulus, and what follows from that, is only a rough guide.", "The remaining notes are on the crystal's structure and ground state.", "Learned potentials relaxed some other structures of this formula and put them higher, and DFT didn't calculate them, so one may still be lower."]}, "run_times": {"this_property": ["r²SCAN relaxation in a fixed cell for the elastic constants, 13 runs (36 atoms, 60 k-points): from 27 s (4 steps) to 50 s (9 steps) on 16 vCPUs (AMD EPYC), summing to 9.4 min."]}}